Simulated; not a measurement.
{"material": "Ag(111) on MoB₂(01−12) (rhombohedral MoB₂ structure)", "family": "metal films on borides", "design": {"metal": "Ag(111)", "substrate": "MoB2(01-12)"}, "interface": "Ag(111) on MoB₂(01−12) (rhombohedral MoB₂ structure)", "metal_structure": "fcc", "model": "A clean film on a clean face, at 0 K. It is strained to a common cell with at least six of its atoms to a layer, and never to a smaller one or a multiple of that, even where the two lattices match, so it usually meets the face at many different sites. The work of adhesion is the work to part them, or twice the metal's surface energy if that is less. The contact angle follows from it by the Young–Dupré equation.", "method": "r²SCAN+rVV10 with PAW at 450 eV, in the DFT code. The learned potential PET-MAD searched for the face's reconstruction and the film's placing, and DFT relaxed the lowest that it found, with the ceramic's lower half held and the film's outer layers rigid. There is no dipole correction. Each material's crystal and surface energy, and an insulator's band edges, were calculated once beforehand, and aren't among this design's timed runs.", "check_against_measurements": {"summary": "The work of adhesion was compared with published wetting, mostly read at second hand (Samsonov 1973, Passerone 2006 and 2007, and others). Nearly all is of liquid drops, whose works were divided by 0.78, the median ratio of the liquids' measured tensions to the calculated surface energies. On 18 pairs, changes were 1.21 J/m² off, against 1.36 for predicting none. All 18 were calculated to wet fully, though 13 were measured at over 90°, perhaps on oxidised faces. Each value is then twice the metal's surface energy, whatever the substrate. With one disputed pair, Cu on TiB₂, the method is no better than predicting no change. The height is unchecked. Those pairs are all on TiB₂, ZrB₂ and HfB₂, so the other borides are unchecked, as are films of Sb, Bi and compounds.", "properties": {"work of adhesion": {"bar": "missed, with an error in a change of 1.21 J/m² where at most 0.45 was allowed, and 55% of signs right where 80% were needed", "least_change_taken_as_resolved": "1.3 J/m²"}}}, "work_of_adhesion_J_per_m2": 2.32, "work_to_part_J_per_m2": 2.32, "work_to_part_before_sides_relax_J_per_m2": 2.79, "work_to_part_by_PET_MAD_J_per_m2": 1.65, "contact_angle_degrees": 29, "metal_surface_energy_J_per_m2": 1.24, "ceramic_surface_energy_mean_of_both_faces_J_per_m2": 3.27, "first_layer_above_highest_ceramic_atom_angstrom": 1.95, "first_layer_to_nearest_ceramic_atom": {"Ag–Mo": {"least_angstrom": 2.61, "mean_angstrom": 2.94}, "Ag–B": {"least_angstrom": 2.33, "mean_angstrom": 2.66}}, "in_the_top_angstrom_of_a_cell_of_the_bare_face": "1 Mo and 4 B", "area_angstrom2": 86.2, "film_principal_strains": [0.0442, -0.0431], "angle_as_laid_between_film_shortest_in_plane_bond_and_face_shortest_repeat_degrees": 25.5, "k_mesh": [4, 3, 1], "crystals": ["MoB₂ is indexed in R-3m, with a = 3.010 Å, c = 20.848 Å, as DFT relaxed it. It started from the Materials Project's entry mp-2331, which PET-MAD relaxed first."], "structure_relaxed_by_PET_MAD": {"cell_angstrom": [[3.01, 7.163, 0.0], [-9.029, 7.163, 0.0], [0.0, 0.0, 29.294]], "elements": ["Mo", "Mo", "Mo", "Mo", "B", "B", "B", "B", "B", "B", "B", "B", "B", "B", "B", "B", "B", "B", "B", "B", "Mo", "Mo", "Mo", "Mo", "Mo", "Mo", "Mo", "Mo", "B", "B", "B", "B", "B", "B", "B", "B", "B", "B", "B", "B", "B", "B", "B", "B", "Mo", "Mo", "Mo", "Mo", "Mo", "Mo", "Mo", "Mo", "B", "B", "B", "B", "B", "B", "B", "B", "B", "B", "B", "B", "B", "B", "B", "B", "Mo", "Mo", "Mo", "Mo", "Mo", "Mo", "Mo", "Mo", "B", "B", "B", "B", "B", "B", "B", "B", "B", "B", "B", "B", "B", "B", "B", "B", "Mo", "Mo", "Mo", "Mo", "Ag", "Ag", "Ag", "Ag", "Ag", "Ag", "Ag", "Ag", "Ag", "Ag", "Ag", "Ag", "Ag", "Ag", "Ag", "Ag", "Ag", "Ag", "Ag", "Ag", "Ag", "Ag", "Ag", "Ag", "Ag", "Ag", "Ag", "Ag", "Ag", "Ag", "Ag", "Ag", "Ag", "Ag", "Ag", "Ag", "Ag", "Ag", "Ag", "Ag", "Ag", "Ag", "Ag", "Ag", "Ag", "Ag", "Ag", "Ag"], "positions_angstrom": [[-7.524, 6.334, 5.5], [-4.514, 6.334, 5.5], [1.505, 6.334, 5.5], [-1.504, 6.334, 5.5], [-6.019, 7.989, 5.688], [-3.009, 7.989, 5.688], [0.0, 0.826, 5.688], [0.0, 7.989, 5.688], [-4.514, 11.374, 6.178], [-4.514, 4.21, 6.178], [1.506, 4.21, 6.178], [-1.504, 4.21, 6.178], [-6.018, 12.111, 6.463], [-6.018, 4.948, 6.463], [0.001, 4.948, 6.463], [-3.009, 4.948, 6.463], [-4.514, 8.362, 6.361], [-1.505, 8.362, 6.361], [-7.524, 8.362, 6.361], [-1.505, 1.199, 6.361], [-6.019, 9.948, 7.095], [-3.009, 9.948, 7.095], [0.0, 2.784, 7.095], [-3.009, 2.784, 7.095], [-6.019, 14.077, 7.822], [-6.019, 6.914, 7.822], [0.0, 6.914, 7.822], [-3.009, 6.914, 7.822], [-4.514, 8.596, 8.251], [-1.505, 8.596, 8.251], [-7.524, 8.596, 8.251], [-1.505, 1.432, 8.251], [-6.019, 11.944, 8.394], [-6.019, 4.78, 8.394], [0.0, 4.78, 8.394], [-3.009, 4.78, 8.394], [-4.514, 12.741, 9.05], [-4.514, 5.577, 9.05], [1.505, 5.577, 9.05], [-1.505, 5.577, 9.05], [-6.019, 8.854, 9.107], [-3.009, 8.854, 9.107], [0.0, 1.691, 9.107], [0.0, 8.854, 9.107], [-4.514, 10.588, 9.582], [-1.505, 10.588, 9.582], [-7.524, 10.588, 9.582], [-1.505, 3.424, 9.582], [-4.512, 7.552, 10.387], [-1.504, 7.553, 10.39], [-7.523, 7.555, 10.386], [1.507, 7.554, 10.387], [-6.018, 9.266, 10.83], [-3.008, 9.262, 10.837], [-0.002, 2.099, 10.835], [0.001, 9.26, 10.84], [-4.514, 12.551, 10.892], [-4.512, 5.384, 10.898], [1.504, 5.386, 10.893], [-1.505, 5.384, 10.897], [-6.019, 13.376, 11.564], [-6.017, 6.209, 11.568], [-0.0, 6.208, 11.571], [-3.009, 6.203, 11.573], [-4.51, 9.524, 11.683], [-1.504, 9.522, 11.692], [-7.525, 9.524, 11.683], [-1.504, 2.356, 11.697], [-6.017, 11.228, 12.1], [-3.01, 11.226, 12.112], [0.001, 4.056, 12.112], [-3.008, 4.052, 12.123], [-6.014, 8.182, 12.875], [-3.003, 8.175, 12.907], [0.009, 1.018, 12.903], [-0.003, 8.176, 12.905], [-4.515, 9.821, 13.467], [-1.505, 9.853, 13.48], [-7.522, 9.816, 13.472], [-1.497, 2.644, 13.506], [-6.017, 13.183, 13.429], [-6.03, 6.036, 13.444], [0.004, 5.996, 13.433], [-3.014, 5.995, 13.439], [-7.534, 6.788, 13.935], [-4.514, 6.786, 13.956], [1.503, 6.767, 13.946], [-1.504, 6.753, 13.934], [-6.015, 10.114, 14.207], [-3.024, 10.136, 14.236], [0.013, 2.955, 14.253], [-3.005, 2.98, 14.26], [-4.533, 11.832, 14.494], [-4.549, 4.69, 14.524], [1.538, 4.652, 14.484], [-1.486, 4.649, 14.533], [-3.346, 13.22, 16.71], [-0.377, 17.439, 16.639], [-0.969, 14.502, 16.264], [-5.556, 14.925, 16.046], [-2.929, 19.254, 16.88], [-3.101, 16.432, 16.438], [-8.073, 16.682, 16.522], [-5.118, 21.002, 16.462], [-5.628, 17.939, 16.752], [-9.903, 18.666, 17.046], [-7.445, 22.718, 15.612], [-7.667, 20.207, 16.913], [-2.474, 14.762, 18.906], [-2.735, 11.718, 19.109], [0.06, 15.838, 18.861], [-4.714, 16.476, 18.958], [-4.983, 13.55, 19.072], [-2.19, 17.639, 19.046], [-7.084, 18.286, 19.072], [-7.176, 15.303, 18.817], [-4.542, 19.467, 19.091], [-9.263, 20.189, 19.2], [-9.507, 16.988, 19.126], [-6.658, 21.339, 19.127], [-1.651, 16.162, 21.441], [-1.901, 13.178, 21.441], [-2.152, 10.193, 21.441], [-3.908, 17.953, 21.441], [-4.159, 14.968, 21.441], [-4.409, 11.984, 21.441], [-6.165, 19.744, 21.441], [-6.416, 16.759, 21.441], [-6.667, 13.775, 21.441], [-8.422, 21.535, 21.441], [-8.673, 18.55, 21.441], [-8.924, 15.566, 21.441], [-3.49, 13.377, 23.794], [-0.731, 17.555, 23.794], [-0.982, 14.571, 23.794], [-5.747, 15.168, 23.794], [-2.988, 19.346, 23.794], [-3.239, 16.361, 23.794], [-8.004, 16.958, 23.794], [-5.245, 21.137, 23.794], [-5.496, 18.152, 23.794], [-10.261, 18.749, 23.794], [-7.503, 22.928, 23.794], [-7.753, 19.943, 23.794]]}, "structure_relaxed_by_DFT": {"cell_angstrom": [[3.01, 7.163, 0.0], [-9.029, 7.163, 0.0], [0.0, 0.0, 29.294]], "elements": ["Mo", "Mo", "Mo", "Mo", "B", "B", "B", "B", "B", "B", "B", "B", "B", "B", "B", "B", "B", "B", "B", "B", "Mo", "Mo", "Mo", "Mo", "Mo", "Mo", "Mo", "Mo", "B", "B", "B", "B", "B", "B", "B", "B", "B", "B", "B", "B", "B", "B", "B", "B", "Mo", "Mo", "Mo", "Mo", "Mo", "Mo", "Mo", "Mo", "B", "B", "B", "B", "B", "B", "B", "B", "B", "B", "B", "B", "B", "B", "B", "B", "Mo", "Mo", "Mo", "Mo", "Mo", "Mo", "Mo", "Mo", "B", "B", "B", "B", "B", "B", "B", "B", "B", "B", "B", "B", "B", "B", "B", "B", "Mo", "Mo", "Mo", "Mo", "Ag", "Ag", "Ag", "Ag", "Ag", "Ag", "Ag", "Ag", "Ag", "Ag", "Ag", "Ag", "Ag", "Ag", "Ag", "Ag", "Ag", "Ag", "Ag", "Ag", "Ag", "Ag", "Ag", "Ag", "Ag", "Ag", "Ag", "Ag", "Ag", "Ag", "Ag", "Ag", "Ag", "Ag", "Ag", "Ag", "Ag", "Ag", "Ag", "Ag", "Ag", "Ag", "Ag", "Ag", "Ag", "Ag", "Ag", "Ag"], "positions_angstrom": [[-7.524, 6.334, 5.5], [-4.514, 6.334, 5.5], [1.505, 6.334, 5.5], [-1.504, 6.334, 5.5], [-6.019, 7.989, 5.688], [-3.009, 7.989, 5.688], [0.0, 0.826, 5.688], [0.0, 7.989, 5.688], [-4.514, 11.374, 6.178], [-4.514, 4.21, 6.178], [1.506, 4.21, 6.178], [-1.504, 4.21, 6.178], [-6.018, 12.111, 6.463], [-6.018, 4.948, 6.463], [0.001, 4.948, 6.463], [-3.009, 4.948, 6.463], [-4.514, 8.362, 6.361], [-1.505, 8.362, 6.361], [-7.524, 8.362, 6.361], [-1.505, 1.199, 6.361], [-6.019, 9.948, 7.095], [-3.009, 9.948, 7.095], [0.0, 2.784, 7.095], [-3.009, 2.784, 7.095], [-6.019, 14.077, 7.822], [-6.019, 6.914, 7.822], [0.0, 6.914, 7.822], [-3.009, 6.914, 7.822], [-4.514, 8.596, 8.251], [-1.505, 8.596, 8.251], [-7.524, 8.596, 8.251], [-1.505, 1.432, 8.251], [-6.019, 11.944, 8.394], [-6.019, 4.78, 8.394], [0.0, 4.78, 8.394], [-3.009, 4.78, 8.394], [-4.514, 12.741, 9.05], [-4.514, 5.577, 9.05], [1.505, 5.577, 9.05], [-1.505, 5.577, 9.05], [-6.019, 8.854, 9.107], [-3.009, 8.854, 9.107], [0.0, 1.691, 9.107], [0.0, 8.854, 9.107], [-4.514, 10.588, 9.582], [-1.505, 10.588, 9.582], [-7.524, 10.588, 9.582], [-1.505, 3.424, 9.582], [-4.511, 7.543, 10.393], [-1.506, 7.544, 10.397], [-7.528, 7.548, 10.39], [1.505, 7.546, 10.397], [-6.019, 9.265, 10.816], [-3.007, 9.265, 10.824], [-0.002, 2.108, 10.822], [0.001, 9.263, 10.828], [-4.516, 12.554, 10.88], [-4.514, 5.387, 10.885], [1.502, 5.389, 10.884], [-1.503, 5.386, 10.888], [-6.019, 13.356, 11.555], [-6.021, 6.191, 11.557], [0.002, 6.187, 11.568], [-3.009, 6.184, 11.564], [-4.51, 9.527, 11.673], [-1.504, 9.53, 11.679], [-7.528, 9.532, 11.675], [-1.504, 2.361, 11.689], [-6.018, 11.215, 12.093], [-3.014, 11.219, 12.111], [-0.003, 4.052, 12.124], [-3.004, 4.05, 12.125], [-6.019, 8.191, 12.837], [-3.01, 8.181, 12.88], [0.006, 1.027, 12.874], [-0.005, 8.184, 12.874], [-4.518, 9.817, 13.471], [-1.507, 9.869, 13.458], [-7.52, 9.818, 13.476], [-1.497, 2.643, 13.507], [-6.023, 13.172, 13.401], [-6.032, 6.026, 13.42], [0.01, 5.991, 13.428], [-3.016, 5.989, 13.424], [-7.53, 6.785, 13.942], [-4.522, 6.777, 13.935], [1.51, 6.767, 13.974], [-1.503, 6.748, 13.936], [-6.016, 10.106, 14.208], [-3.026, 10.129, 14.246], [0.015, 2.932, 14.295], [-3.007, 2.971, 14.26], [-4.538, 11.82, 14.466], [-4.554, 4.683, 14.5], [1.548, 4.654, 14.472], [-1.5, 4.625, 14.517], [-3.346, 13.302, 16.578], [-0.338, 17.492, 16.599], [-0.92, 14.487, 16.208], [-5.538, 14.945, 15.888], [-2.902, 19.251, 16.835], [-3.076, 16.44, 16.446], [-8.063, 16.672, 16.508], [-5.061, 21.027, 16.414], [-5.646, 17.938, 16.692], [-9.828, 18.7, 16.981], [-7.436, 22.747, 15.558], [-7.608, 20.248, 16.839], [-2.477, 14.796, 18.828], [-2.736, 11.784, 18.979], [0.051, 15.873, 18.787], [-4.718, 16.523, 18.899], [-4.985, 13.596, 18.955], [-2.182, 17.679, 18.966], [-7.11, 18.326, 18.966], [-7.18, 15.334, 18.8], [-4.561, 19.498, 18.979], [-9.263, 20.243, 19.084], [-9.524, 17.014, 19.029], [-6.66, 21.383, 19.032], [-1.643, 16.19, 21.294], [-1.894, 13.206, 21.294], [-2.145, 10.221, 21.294], [-3.9, 17.981, 21.294], [-4.151, 14.996, 21.294], [-4.402, 12.012, 21.294], [-6.158, 19.772, 21.294], [-6.408, 16.787, 21.294], [-6.659, 13.803, 21.294], [-8.415, 21.563, 21.294], [-8.666, 18.578, 21.294], [-8.916, 15.594, 21.294], [-3.482, 13.405, 23.647], [-0.724, 17.583, 23.647], [-0.974, 14.599, 23.647], [-5.74, 15.196, 23.647], [-2.981, 19.374, 23.647], [-3.232, 16.389, 23.647], [-7.997, 16.986, 23.647], [-5.238, 21.165, 23.647], [-5.489, 18.18, 23.647], [-10.254, 18.777, 23.647], [-7.495, 22.956, 23.647], [-7.746, 19.971, 23.647]]}, "run_times": ["search of a film's placings with PET-MAD (144 atoms): 152 s on 16 vCPUs (AMD EPYC).", "r²SCAN+rVV10 relaxation of a slab, 5 runs (48 to 144 atoms): 55 to 1,387 s each on 16 vCPUs (AMD EPYC, Intel Xeon)."]}